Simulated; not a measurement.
{"formula": "LiCdZnF6", "space_group": "P4_2nm", "property": "magnetic ground state among collinear orders", "method": {"name": "r²SCAN", "program": "dft", "known_error": "On oxides and halides that come out as metals without a U in our tests, it told rightly whether a magnet has a net moment or is an antiferromagnet in 25 of 44, and gave moments to 32 of 38 that have no magnetic order. Its competing phases and elements may have used any of our builds. Put on one zero, their energies agreed within 0.13 meV per atom in nine of ten, but about one magnetic run in fifty ended in another state."}, "notes": ["The moments are spins alone, and a site's is that within a sphere whose radius is about 0.4 of its atom's shortest bond.", "A label such as F1 counts that element's sites, in the structure's order.", "Without a U, r²SCAN can turn an insulating oxide or halide with moments into a metal.", "r²SCAN can give a metal moments that are too large, or that the real one lacks, and can choose the wrong order."], "caution": "Some of these results are doubtful; see the notes after them.", "values": {"magnetic_order": "ferromagnetic", "kind_of_order_is_decided_in_this_method": false, "net_moment_μB_per_formula_unit": 1.0, "magnetisation_T": 0.11, "site_moments_μB": {"Cd": 0.1, "Zn": 0.2, "F1": 0.13, "F2": 0.09, "F3": 0.14}, "spin_polarisation_at_fermi_level_percent": -100, "whole_band_gap_of_the_insulating_spin_eV": 5.71, "list_of_orders": [{"order": "parallel spins", "energy_meV_per_magnetic_atom": 0}, {"order": "spins opposed in none of the Zn–Zn pairs at 4.74 Å and half at 5.86 Å", "energy_meV_per_magnetic_atom": 1.3}, {"order": "spins opposed in none of the Zn–Zn pairs at 4.74 Å and all at 5.86 Å", "energy_meV_per_magnetic_atom": 2.8}, {"order": "spins opposed in 1/4 of the Zn–Zn pairs at 4.74 Å and 1/4 at 5.86 Å", "energy_meV_per_magnetic_atom": 12.1}, {"order": "spins opposed in all of the Zn–Zn pairs at 4.74 Å and half at 5.86 Å", "energy_meV_per_magnetic_atom": 19.4}]}, "structure": {"cell": {"a": 4.742, "c": 9.623}, "sites": [["Li", "2a", 0, 0, 0], ["Cd", "2a", 0, 0, 0.3358], ["Zn", "2a", 0, 0, 0.6655], ["F", "4c", 0.1829, 0.1829, 0.8285], ["F", "4c", 0.2021, 0.2021, 0.5158], ["F", "4c", 0.2129, 0.2129, 0.1628]], "relaxed_in": "r²SCAN", "starting_structure": "a calculated one from the Alexandria database"}, "ground_state": {"method": "r²SCAN", "program": "dft", "energy_above_hull_meV_per_atom": 46}, "notes_on_the_results": {"notes": ["By their coarse meshes of k-points, the list's energies can be several meV off.", "The polarisation is averaged over about 0.1 eV, and is negative since it favours the minority spin.", "The magnetic order is undecided, since the lowest states are too close to rank with confidence. One of them has opposed spins and no net moment, and the values are for another.", "This is the lowest state found from nine collinear starts. The list's distances and energies, per Cd or Zn atom, are from rougher runs with fewer k-points, on the structure relaxed from parallel spins. With the full k-points, and relaxed only where that promised a gain, the best other state of short period (spins opposed in none of the pairs at 4.74 Å and all at 5.86 Å) lies 4.6 meV per Cd or Zn atom higher. An order that turns over less often, as with two layers up and two down, or unevenly, as with one spin in four, lies closer to parallel spins, at +2.1 meV per Cd or Zn atom with the full k-points, but isn't counted as the best other state. The list leaves out further states, from +25 up.", "It is a half-metal, with its gap in the majority spin."]}}